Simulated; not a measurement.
{"material": "amorphous La₂O₃", "defect": "interstitial H", "method": "These results are calculated by density functional theory, in the hybrid HSE06 unless a key names another functional. The film is modelled by 6 periodic cells, with no surface, which were chosen from 9 for a low energy and a wide gap. First the learned potential PET-MAD-S 1.6 quenched them from the melt at about 400 K/ps, with springs to keep hot anions from pairing. r²SCAN then aged each by keeping whichever of over 100 local disturbances lowered it, and r²SCAN+rVV10 relaxed it to zero stress. Plain r²SCAN then relaxed its atoms once more. Each site is a random hollow of a cell. The film only relaxes about the defect, and isn't melted or annealed with it, so an impurity that was there during growth may be bonded otherwise. The search can move the defect by a bond or more, and to another place at each charge. Our plane-wave PAW DFT code relaxed each charge at fixed volume and spin, first in r²SCAN (500 eV) from distorted starts and from the neighbouring charges' structures, and then in HSE06 (450 eV) from the best of those, at Γ. Spin–orbit coupling and zero-point motion are left out. Charged cells have Kumagai and Oba's correction, and vertical levels that of Gake et al., both in our own code, with the film's dielectric constants from perturbation theory in r²SCAN, at Γ in one to three of its cells.", "known_error": "In our tests, mostly on vacancies, H and main-group guests in oxides and nitrides, a site's thermodynamic level in HSE06 moved by 0.05 eV in VASP at the same structures (root mean square), by 0.2 in a cell four times as large, and by 0.2 with 60% more starts, which moved a mean of six sites by 0.1. Most hardly moved, and a few by 1 eV or more. Those starts moved HSE06's vertical levels by 0.4 eV, and formation energies in both HSE06 and r²SCAN by 0.2, apart from two sites in Si₃N₄. Where we compared them, HSE06's gaps of such cells lay from about 1.5 eV under measured ones (SiO₂ and AlN) to about 1 over (Nb₂O₅), so whether a level near an edge is in a real film's gap isn't settled.", "check_against_measurements": "In HSE06, eleven vertical levels in amorphous oxides were 0.9 eV from measured absorption, photoemission and detrapping energies (root mean square), which misses our bar of 0.6, though an absorption also has the attraction that these leave out. The error in a change was 1.2 eV, against 2.1 for predicting none. HSE06's thermodynamic levels in two silicate glasses failed against redox potentials in melts: under 80% of pairs were in order, and changes were worse than predicting none. A melt compensates each charge and these cells don't, and the errors follow the defect's charge, by about 1 eV for each unit.", "definitions": "A level is the Fermi level at which two relaxed charges are equal in energy, whatever barrier lies between them. A vertical level keeps the atoms of its first charge, and has no attraction between electron and hole. Each method's edges are its own highest filled and lowest empty levels of the same cell with nothing added. They can be tail states, and they and the film's own traps can lie on the miscoordinated atoms that a fast quench leaves. U is the level at which a charge gains an electron less that at which it loses one. It is given only at sites where every carrier is on or beside the defect, so its mean needn't be the difference of the mean levels. A carrier counts as spread if under about half of it lies in a sphere of 15 atoms' volume. So small a cell can't hold a shallow, hydrogen-like state. A state with no unpaired electron is spin-restricted. Each method has its own state of each charge, which is the lowest that it found, except that one with a spread carrier has to be 0.7 eV lower to count, and one with a carrier trapped elsewhere 0.5 eV. Charges that weren't tried can be lower, as the film itself can trap further carriers. A bond is any contact within 0.45 Å of the covalent radii's sum that no third atom bridges at over 80°. Formation energies have the Fermi level at the method's own valence edge, and exchange atoms with H₂ molecules. They leave out what the glass itself gained, where undoing the defect shows a gain.", "charges_tried": ["+1", "0", "−1"], "sites": 12, "levels": [{"charges": "+1/0", "above_valence_edge_in_hse06_ev": {"mean": 4.2, "standard_deviation": 0.19, "sites": 12}, "below_conduction_edge_in_hse06_ev": {"mean": 0.56, "standard_deviation": 0.17, "sites": 12}, "above_valence_edge_by_site_in_hse06_ev": [4.35, 4.53, 4.26, 4.02, 3.84, 4.0, 4.38, 4.37, 4.22, 4.1, 4.1, 4.22], "above_valence_edge_where_all_carriers_are_on_or_beside_the_defect_in_hse06_ev": {"mean": 4.23, "standard_deviation": 0.2, "sites": 10}, "above_valence_edge_in_r2scan_ev": {"mean": 3.4, "standard_deviation": 0.18, "sites": 12}, "notes_on_hse06": ["At 2 of the 12 sites a carrier lies mainly on the film's atoms beyond the defect's first neighbours at charge 0, in a trap that the film has anyway or that the defect made."]}, {"charges": "0/−1", "above_valence_edge_in_hse06_ev": {"mean": 2.32, "standard_deviation": 0.39, "sites": 12}, "below_conduction_edge_in_hse06_ev": {"mean": 2.44, "standard_deviation": 0.42, "sites": 12}, "above_valence_edge_by_site_in_hse06_ev": [2.41, 1.58, 2.17, 2.55, 2.53, 2.84, 2.15, 2.0, 2.21, 2.99, 2.44, 1.96], "above_valence_edge_where_all_carriers_are_on_or_beside_the_defect_in_hse06_ev": {"mean": 2.23, "standard_deviation": 0.35, "sites": 10}, "above_valence_edge_in_r2scan_ev": {"mean": 1.52, "standard_deviation": 0.34, "sites": 12}, "notes_on_hse06": ["At 2 of the 12 sites a carrier lies mainly on the film's atoms beyond the defect's first neighbours at charge 0, in a trap that the film has anyway or that the defect made."]}, {"charges": "+1/−1", "above_valence_edge_in_hse06_ev": {"mean": 3.26, "standard_deviation": 0.14, "sites": 12}, "below_conduction_edge_in_hse06_ev": {"mean": 1.5, "standard_deviation": 0.16, "sites": 12}, "above_valence_edge_by_site_in_hse06_ev": [3.38, 3.06, 3.21, 3.28, 3.19, 3.42, 3.26, 3.18, 3.22, 3.55, 3.27, 3.09], "above_valence_edge_in_r2scan_ev": {"mean": 2.46, "standard_deviation": 0.12, "sites": 12}}], "vertical_levels": [{"from_charge": "0", "to_charge": "+1", "above_valence_edge_in_hse06_ev": {"mean": 2.95, "standard_deviation": 0.22, "sites": 9}, "below_conduction_edge_in_hse06_ev": {"mean": 1.8, "standard_deviation": 0.26, "sites": 9}, "above_valence_edge_by_site_in_hse06_ev": [2.72, 2.77, 3.16, null, null, 2.81, 3.25, 2.81, 3.09, null, 3.19, 2.73], "notes_on_hse06": ["At 3 of the 12 sites there is no value, as a carrier lay away from the defect, the orbital nearest the gap wasn't the defect's, the changed state wasn't found on it, or a calculation failed. The mean leaves such sites out."]}, {"from_charge": "−1", "to_charge": "0", "above_valence_edge_in_hse06_ev": {"mean": 0.13, "standard_deviation": 0.13, "sites": 7}, "below_conduction_edge_in_hse06_ev": {"mean": 4.66, "standard_deviation": 0.16, "sites": 7}, "above_valence_edge_by_site_in_hse06_ev": [0.15, null, 0.11, -0.02, 0.03, null, 0.1, null, null, 0.34, 0.24, null], "notes_on_hse06": ["At 5 of the 12 sites there is no value, as a carrier lay away from the defect, the orbital nearest the gap wasn't the defect's, the changed state wasn't found on it, or a calculation failed. The mean leaves such sites out.", "At 1 of the 12 sites it lies within the valence band."]}], "u_by_charge_in_hse06_ev": {"0": {"mean": -2.0, "standard_deviation": 0.52, "sites": 10}}, "states_in_hse06": [{"charge": "+1", "sites_by_where_its_carriers_lie": {"on or beside the defect": 12}, "sites_where_it_is_the_lowest_of_the_charges_tried_somewhere_in_the_gap": 12, "sites_by_unpaired_electrons": {"0": 12}, "bonds_of_the_added_H": {"O": {"mean_number": 1.0, "mean_length_angstrom": 0.97}, "La": {"mean_number": 0.3, "mean_length_angstrom": 2.67}}, "formation_energy_in_hse06_ev": {"mean": -3.25, "standard_deviation": 0.16, "sites": 12}, "formation_energy_in_r2scan_ev": {"mean": -2.44, "standard_deviation": 0.14, "sites": 12}}, {"charge": "0", "sites_by_where_its_carriers_lie": {"on or beside the defect": 10, "some trapped elsewhere in the film": 2}, "sites_where_it_is_the_lowest_of_the_charges_tried_somewhere_in_the_gap": 0, "sites_by_unpaired_electrons": {"1": 12}, "sites_by_element_with_most_spin": {"H": 10, "La": 2}, "the_guests_spin_and_bonds_are_of": "the 10 of these sites with no carrier elsewhere", "spin_on_the_added_H_where_the_state_has_unpaired_electrons": {"mean": 0.31, "standard_deviation": 0.05, "sites": 10}, "bonds_of_the_added_H": {"O": {"mean_number": 1.0, "mean_length_angstrom": 0.98}, "La": {"mean_number": 0.4, "mean_length_angstrom": 2.73}}, "formation_energy_in_hse06_ev": {"mean": 0.95, "standard_deviation": 0.23, "sites": 12}, "formation_energy_in_r2scan_ev": {"mean": 0.96, "standard_deviation": 0.23, "sites": 12}}, {"charge": "−1", "sites_where_it_is_the_lowest_of_the_charges_tried_somewhere_in_the_gap": 12, "sites_by_unpaired_electrons": {"0": 12}, "bonds_of_the_added_H": {"La": {"mean_number": 3.2, "mean_length_angstrom": 2.55}}, "formation_energy_in_hse06_ev": {"mean": 3.27, "standard_deviation": 0.32, "sites": 12}, "formation_energy_in_r2scan_ev": {"mean": 2.48, "standard_deviation": 0.29, "sites": 12}}], "film": {"cells": 6, "atoms_in_a_cell": {"La": 42, "O": 63}, "atoms_of_all_its_cells_by_number_of_bonds_in_r2scan": {"La": {"5": 21, "6": 139, "7": 86, "8": 6}, "O": {"3": 15, "4": 277, "5": 82, "6": 4}}, "density_in_r2scan_rvv10_g_per_cm3": 6.2, "static_dielectric_constant_in_r2scan": 27.33, "electronic_dielectric_constant_in_r2scan": 4.31, "gap_in_hse06_ev": 4.76, "gap_in_r2scan_ev": 3.74, "cells_found_to_trap_one_hole_stably_with_nothing_added_in_hse06": "6 of 6", "level_of_that_hole_above_valence_edge_in_hse06_ev": {"mean": 0.87, "standard_deviation": 0.08, "sites": 6}, "cells_found_to_trap_one_electron_stably_with_nothing_added_in_hse06": "6 of 6", "level_of_that_electron_above_valence_edge_in_hse06_ev": {"mean": 4.09, "standard_deviation": 0.18, "sites": 6}}, "run_times": ["a batch of r²SCAN relaxations in our DFT code, 267 runs (105 to 106 atoms): 15 to 1,434 s each on 16 vCPUs (AMD EPYC, Intel Xeon).", "a batch of HSE06 relaxations in our DFT code, 72 runs (2 to 106 atoms): 13 to 1,019 s each on 16 vCPUs (AMD EPYC).", "a batch of HSE06 single points in our DFT code, 12 runs (106 atoms): 41 to 191 s each on 16 vCPUs (AMD EPYC)."]}